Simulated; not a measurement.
{"formula": "C14H42CdN4O16", "space_group": "C2", "property": "refractive index and optical absorption", "method": {"name": "r²SCAN+rVV10 by independent particles, moved to HSE06's gap, without excitons, local fields, phonons or spin–orbit coupling", "program": "dft", "known_error": "In our tests on 54 crystals with direct gaps over 1.2 eV, it missed the refractive index measured below the gap by 3% on average, while Abbe numbers were about a quarter too high, and absorption near the edge was often only half the measured."}, "notes": ["Local fields would lower the index and the absorption most for light polarised perpendicular to its layers. In our tests on four layered semiconductors, that index less the one within the layers was 0.2 to 0.6 too high, so a large birefringence may be half the real one, and a small one many times too small or of the wrong sign.", "The onsets share the error of HSE06's gap. In our tests on 19 crystals other than halides to which it gave over 6 eV, HSE06 missed the measured gap, mostly an edge of absorption, by 0.65 eV on average, and was usually too narrow.", "Coordinates of k are in the reciprocal axes of the conventional cell.", "The remaining notes are on the crystal's structure and ground state.", "The gap in r²SCAN+rVV10 is typically 20 to 30% too narrow, by our tests."], "values": {"refractive_index_at_long_wavelengths": 1.57, "electronic_permittivity": 2.48, "refractive_index_at_589_nm": 1.59, "refractive_index_at_589_nm_by_polarisation": {"along b": 1.55, "nearly perpendicular to the bc plane": 1.6, "at 5° from c": 1.61}, "birefringence_at_long_wavelengths": 0.054, "birefringence_at_589_nm": 0.057, "abbe_number": 61, "onset_of_direct_absorption_at_1_per_μm_eV": 6.42, "onset_above_band_gap_eV": 0.2, "onset_of_direct_absorption_at_10_per_μm_eV": 6.48, "direct_absorption_at_589_nm_per_μm": 0, "efficiency_of_an_ideal_solar_cell_0.5_μm_thick_by_direct_absorption_percent": 0.0}, "structure": {"cell": {"a": 14.964, "b": 10.366, "c": 7.905, "beta": 97.14}, "sites": [["N", "4c", 0.0062, 0.0058, 0.2784], ["N", "4c", 0.2186, 0.1218, 0.7885], ["H", "4c", 0.0048, 0.2443, 0.1366], ["H", "4c", 0.0078, 0.93, 0.6471], ["H", "4c", 0.0459, 0.2564, 0.3551], ["H", "4c", 0.0622, 0.319, 0.7208], ["H", "4c", 0.0651, 0.6496, 0.8102], ["H", "4c", 0.0707, 0.0342, 0.3142], ["H", "4c", 0.0804, 0.1105, 0.5781], ["H", "4c", 0.0625, 0.5353, 0.3059], ["H", "4c", 0.0963, 0.5374, 0.6965], ["H", "4c", 0.0792, 0.5011, 0.046], ["H", "4c", 0.0858, 0.7352, 0.5846], ["H", "4c", 0.1207, 0.802, 0.4294], ["H", "4c", 0.1541, 0.2889, 0.1315], ["H", "4c", 0.1777, 0.4365, 0.5112], ["H", "4c", 0.2039, 0.3684, 0.9673], ["H", "4c", 0.2225, 0.1438, 0.6627], ["H", "4c", 0.2194, 0.603, 0.966], ["H", "4c", 0.2621, 0.2361, 0.4169], ["H", "4c", 0.2404, 0.3857, 0.6761], ["H", "4c", 0.2422, 0.0924, 0.3963], ["H", "4c", 0.2578, 0.3705, 0.1795], ["Cd", "2a", 0, 0.9348, 0], ["C", "4c", 0.0147, 0.2411, 0.7348], ["C", "4c", 0.0574, 0.1112, 0.704], ["C", "4c", 0.1391, 0.0935, 0.8377], ["C", "4c", 0.1427, 0.4963, 0.1321], ["C", "4c", 0.1453, 0.7383, 0.096], ["C", "4c", 0.1924, 0.3731, 0.1008], ["C", "4c", 0.1999, 0.6151, 0.0938], ["O", "4c", 0.047, 0.5974, 0.7064], ["O", "4c", 0.0891, 0.7575, 0.9648], ["O", "4c", 0.1147, 0.8139, 0.55], ["O", "4c", 0.1235, 0.5003, 0.304], ["O", "4c", 0.1297, 0.0604, 0.9856], ["O", "4c", 0.1554, 0.8119, 0.2225], ["O", "4c", 0.195, 0.4495, 0.6334], ["O", "4c", 0.2155, 0.1729, 0.4318]], "relaxed_in": "r²SCAN+rVV10", "starting_structure": "a measured one from the Crystallography Open Database"}, "ground_state": {"method": "r²SCAN+rVV10", "program": "dft", "energy_above_hull_meV_per_atom": 79, "magnetic_order": "none"}, "notes_on_the_results": {"notes": ["Every transition is moved up by 1.20 eV, which makes the least direct gap 6.39 eV, as in HSE06. The band gap in HSE06 is 6.22 eV, and without phonons nothing is absorbed between the two.", "The transition across r²SCAN+rVV10's least direct gap, at a point near k = (0.19, 0, −0.04), is weak: its Kane energy 2|p|²/m is 0.07 eV, as a mean over polarisations. The first transition at that point whose mean Kane energy is 1 eV or more lies 1.43 eV higher. But absorption is strong just above that gap, so the transition across the least direct gap doesn't describe the edge.", "Some polarisation reaches 1 per μm at 6.40 eV, and at 6.60 eV all of them do, a spread of 0.21 eV. The first polarisation lies at 27° from a and the last at 23° from c, 79° apart.", "Up to 13 eV, the mean ε₂, smoothed by 0.1 eV, has peaks of 0.99 at 6.7 eV, 1.6 at 7.9 eV and 1.7 at 9.6 eV.", "The remaining notes are on the crystal's structure and ground state.", "Its volume ends 5% smaller than in the measured structure from which it began. The calculation leaves out thermal and zero-point expansion."]}, "run_times": {"this_property": ["HSE06 single point with band energies (77 atoms, 8 k-points, bands at 3 k-points): 48 s on 16 vCPUs (AMD EPYC).", "r²SCAN+rVV10 single point with independent-particle optics (77 atoms, 30 k-points, 15-point k-mesh for the optics, 280 bands, k·p interpolation between the k-points): 56 s on 16 vCPUs (AMD EPYC).", "r²SCAN+rVV10 single point with independent-particle optics (77 atoms, 30 k-points, 1 k-point for the optics, 115 empty bands): 49 s on 16 vCPUs (AMD EPYC).", "Together these used 41 vCPU-minutes."]}}